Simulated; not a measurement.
{"formula": "CaIr2Si2", "space_group": "P4/nmm", "property": "optical response and colour of a metal", "method": {"name": "r²SCAN", "program": "dft", "known_error": "In our tests on 21 metals, its reflectance near 633 nm missed the measured one by 4 percentage points in the median, but by 19 to 28 in copper, TiN and AuAl₂, and in an earlier test by 38 in VN."}, "notes": ["The spectrum is that of independent particles, without local fields or spin–orbit coupling. The free electrons' damping isn't calculated, but taken as 0.1 eV. The transitions between bands are smeared by 0.1 eV, and their lifetimes, which would smooth peaks and dips, are left out.", "A reflectance is a flat surface's at normal incidence, and the colour is that of its mirror reflection in daylight. They and ε are means over polarisations. The film is free-standing and has that mean ε, and the sunlight is AM1.5G. The sphere is far smaller than the wavelength, and a value for a range is a mean over photon energy.", "The lowest plasmon is taken as the first energy at which ε₁ rises through zero with an ε₂ under 2, or under 5 if that zero is sharp. The strongest peak of energy loss can lie far higher. Over 8 eV ε₁ often grazes zero, so the plasmon can be many eV wide, and another zero could have counted. Its energy hasn't been tested against measurement."], "structure": {"origin_choice": 2, "cell": {"a": 4.104, "c": 9.933}, "sites": [["Ca", "2c", 0.25, 0.25, 0.251], ["Ir", "2a", 0.75, 0.25, 0], ["Ir", "2c", 0.25, 0.25, 0.6284], ["Si", "2b", 0.75, 0.25, 0.5], ["Si", "2c", 0.25, 0.25, 0.8737]], "relaxed_in": "r²SCAN", "starting_structure": "a calculated one, made by putting other elements into a structure from the Materials Project or the Crystallography Open Database and relaxing it with the learned potential PET-OMat"}, "values": {"unscreened_plasma_energy_of_free_electrons_eV": 4.22, "least_unscreened_plasma_energy_over_polarisations_eV": 2.24, "polarisation_of_plasmon_and_onset": "across c", "lowest_plasmon_eV": 19.13, "interband_onset_eV": null, "reflectance_percent": {"450 nm": 49, "550 nm": 53, "633 nm": 55, "650 nm": 56}, "permittivity_at_633_nm": {"ε1": -3.6, "ε2": 15}, "interband_ε2": {"0.5 eV": 52, "0.75 eV": 44, "1 eV": 37, "1.25 eV": 33, "1.5 eV": 24, "2 eV": 15, "3 eV": 10, "5 eV": 6.0}, "plasmonic_quality_−ε1/ε2_at_633_nm": 0.25, "colour_CIELAB": {"L*": 78, "a*": 1, "b*": 5, "C*": 5}, "sunlight_absorbed_by_an_opaque_piece_percent": 40, "daylight_through_a_10_nm_film_percent": 33, "width_of_hyperbolic_range_eV": 0.0, "absorption_of_a_small_sphere_in_water_um2_per_um3": {"400 to 700 nm": 20, "700 to 1350 nm": 5.8}, "mean_interband_ε2_from_800_to_2500_nm": 37}, "ground_state": {"method": "r²SCAN", "program": "dft", "energy_above_hull_meV_per_atom": 53, "magnetic_order": "none"}, "notes_on_the_results": {"notes": ["The free electrons' plasma energy is 4.22 eV (4.9 across c and 2.2 along c). The plasmon is given for light polarised across c, where the crystal conducts best. That polarisation's ε₁ first rises through zero at 1.90 eV, but with an ε₂ of 14 that is too damped to count as a plasmon. The lowest zero that is sharp, or has little loss, is the plasmon at 19.13 eV.", "For light polarised across c, the ε₂ of the transitions between bands is already over 1 at 0.3 eV, the lowest energy that is looked at, so no onset is given. A clear window, in which it stays under 1 just above the plasmon, is looked for only where the plasmon lies under 5 eV.", "At 633 nm, by axis, ε is 0.74 + 14i across c and −12 + 15i along c. Depending on the polarisation, it reflects 47% across c and 69% along c, a contrast of 21 points by the unrounded values.", "The absorption of a small sphere of it in water has no strong, clear peak between 0.5 and 5 eV, but rises to 52 μm² per μm³ by 5 eV. The sphere's plasmon needs ε₁ near −3.5 and a small ε₂.", "From 0.3 eV, the lowest energy that is looked at, to 1.21 eV, ε₁ is negative for one polarisation and positive for another, and that is the widest of several such stretches. But to count as hyperbolic it has to be larger in size than ε₂ in both, and no such range is 0.05 eV wide. Within that stretch it comes nearest at 0.88 eV, where ε is −26 + 35i across c and 24 + 54i along c.", "The remaining notes are on the crystal's structure and ground state.", "The crystal lies 53 meV per atom above another structure of this formula, one built by analogy with a form of CaRh₂Si₂, in space group I4/mmm."]}, "run_times": {"this_property": ["r²SCAN single point with independent-particle optics (10 atoms, 384 k-points, 192-point k-mesh for the optics, 137 bands, k·p interpolation between the k-points): 77 s on 4 vCPUs (Intel Xeon)."]}}